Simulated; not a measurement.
{"formula": "CaPdSeO6", "space_group": "P312", "property": "band gap", "method": {"name": "HSE06, without phonons or spin–orbit coupling, but for the values that name the coupling", "program": "dft", "known_error": "We have no test on such crystals, and in our tests on nine compounds of Pd, Pt or Ir without moments, none an oxide, fluoride or chloride, HSE06 missed the measured gap by 0.3 eV on average, either way."}, "notes": ["If this gap lies between the filled and the empty d levels of Pd, excitations within that shell can absorb light far below it.", "HSE06's band edges were sought on its k-mesh, at points where the ground state's bands lie at or near their edges, and where its own levels pointed to a narrower gap. So a place that symmetry doesn't fix is usually taken from those bands, and is only rough.", "Coordinates of k are in the reciprocal axes of the conventional cell."], "structure": {"cell": {"a": 4.998, "c": 5.026}, "sites": [["Ca", "1a", 0, 0, 0], ["Pd", "1d", "1/3", "2/3", 0.5], ["Se", "1f", "2/3", "1/3", 0.5], ["O", "6l", 0.3812, 0.0272, 0.7058]], "relaxed_in": "r²SCAN", "starting_structure": "a calculated one from the Alexandria database"}, "values": {"band_gap_eV": 3.45, "gap_type": "indirect", "valence_top_at": "near k = (0.33, 0.33, 0.04)", "conduction_bottom_at": "near k = (0.67, −0.33, 0.25)", "least_direct_gap_eV": 3.52, "least_direct_gap_at": "near k = (0.67, −0.33, 0.04)", "band_gap_with_spin_orbit_eV": 3.41}, "ground_state": {"method": "r²SCAN", "program": "dft", "energy_above_hull_meV_per_atom": 60, "band_gap_eV": 2.13, "magnetic_order": "none"}, "notes_on_the_results": {"notes": ["The gap with spin–orbit coupling is HSE06's, less the 0.04 eV that the coupling takes from the gap in r²SCAN on this structure."]}, "run_times": {"this_property": ["HSE06 single point with band energies (9 atoms, 96 k-points, bands at 3 k-points): 24 s on 16 vCPUs (AMD EPYC).", "r²SCAN+SOC single point with band energies (9 atoms, 96 k-points, with a search for the band edges over many further k-points): 16 s on 16 vCPUs (AMD EPYC).", "Together these used 11 vCPU-minutes.", "Of these, the runs added for a study of the band edges with spin–orbit coupling (methods run: r²SCAN+SOC) used 4.3 vCPU-minutes.", "A calculation may also rest on runs that weren't added for it."]}}